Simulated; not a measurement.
{"formula": "Mg2InTaO6", "space_group": "R3", "property": "lattice thermal conductivity", "of": {"temperature_K": 300}, "method": {"name": "the phonons' Boltzmann equation with three-phonon, four-phonon and isotope scattering, and wave-like tunnelling between branches, on forces from r²SCAN", "program": "The DFT code, phono3py 4.13 and FourPhonon 1.3, with our own scripts for the force constants", "known_error": "In our test of r²SCAN near 300 K on 44 crystals that are bonded in three dimensions, it lay typically 13% above single crystals' measured values and 50% above polycrystals', and one in ten was off by a factor of 2."}, "notes": ["The crystal is taken as perfectly ordered, and any mixing of its elements on one kind of site, as in a solid solution, would usually lower the conductivity, and greatly if their masses differ widely.", "The conductivity is a mean over directions, for the perfect lattice as it is at 0 K, whether or not that survives to this temperature.", "The force constants were fitted to the forces in 142 randomly displaced supercells, with Born charges found by perturbation theory with r²SCAN.", "The strongest bonds set the cubic forces' share, which says little of a loosely held atom.", "The carriers' medians are weighted by the heat that each mode carries, and that of the free path needn't be the product of the other two. These medians follow whichever modes still carry the heat, so more scattering can raise them.", "Branches are counted from the lowest at each wavevector.", "The phonons' mesh has 1,089 wavevectors, and a listed mode's share of the heat is that of all its equivalent wavevectors together. The modes nearest Γ also stand for the longer waves that the mesh misses, so their shares, and those of the lowest frequencies, depend on the mesh.", "Tunnelling between branches is in the conductivity, and is left out of the shares of the heat and of the medians.", "Wavevectors q are in the reciprocal axes of the conventional cell.", "The values leave out spin–orbit coupling.", "The remaining notes are on the crystal's structure and ground state.", "In a wide-gap oxide of Ti, V, Nb, Ta, Mo or W, the gap in r²SCAN is typically 0 to 15% below the measured edge of absorption, by our tests."], "values": {"conductivity_W_per_m_K": 8.7, "conductivity_by_axis_W_per_m_K": {"a": 8.5, "b": 8.5, "c": 9.0}, "isotopically_pure_conductivity_W_per_m_K": 8.7, "conductivity_in_100_nm_grains_W_per_m_K": 4.9, "frequency_below_which_heat_is_carried_in_100_nm_grains_cm-1": {"50%": 85, "90%": 163}, "percent_of_heat_by_the_lowest_three_branches_in_100_nm_grains": 85, "lattice_thermal_diffusivity_mm2_per_s": 3.1, "isochoric_heat_capacity_MJ_per_m3_K": 2.8, "heat_carriers": {"median_free_path_nm": 65, "median_speed_km_per_s": 3.4, "median_lifetime_ps": 17, "percent_of_heat_capacity_that_carries_half_the_heat": 0.59}, "frequency_below_which_heat_is_carried_cm-1": {"50%": 65, "90%": 125}, "percent_of_heat_by_frequency_cm-1": {"0 to 40": 19, "40 to 60": 24, "60 to 80": 20, "80 to 100": 18, "100 to 120": 8, "120 to 140": 3, "140 to 160": 2, "160 to 180": 1, "over 180": 4}, "percent_of_heat_by_branch": {"1": 27, "2": 31, "3": 33, "4": 1, "5": 1, "6": 1, "7 to 30": 4}, "modes_that_carry_the_most_heat": [{"branch": 3, "at": "q = (1/11, 0, 0)", "equivalent_wavevectors": 6, "frequency_cm-1": 45, "speed_km_per_s": 6.5, "lifetime_ps": 50, "percent_of_heat": 8.4}, {"branch": 3, "at": "q = (0, 0, 1/3)", "equivalent_wavevectors": 2, "frequency_cm-1": 49, "speed_km_per_s": 6.0, "lifetime_ps": 74, "percent_of_heat": 4.9}, {"branch": 1, "at": "q = (1/11, 0, 0)", "equivalent_wavevectors": 6, "frequency_cm-1": 23, "speed_km_per_s": 3.5, "lifetime_ps": 86, "percent_of_heat": 4.2}, {"branch": 2, "at": "q = (1/11, 0, 1/3)", "equivalent_wavevectors": 6, "frequency_cm-1": 38, "speed_km_per_s": 3.5, "lifetime_ps": 80, "percent_of_heat": 4.0}, {"branch": 1, "at": "q = (0, 1/11, 1/3)", "equivalent_wavevectors": 6, "frequency_cm-1": 37, "speed_km_per_s": 3.5, "lifetime_ps": 64, "percent_of_heat": 3.1}, {"branch": 2, "at": "q = (1/11, 0, 0)", "equivalent_wavevectors": 6, "frequency_cm-1": 25, "speed_km_per_s": 3.7, "lifetime_ps": 49, "percent_of_heat": 2.7}, {"branch": 3, "at": "q = (1/11, 0, 1/3)", "equivalent_wavevectors": 6, "frequency_cm-1": 66, "speed_km_per_s": 6.0, "lifetime_ps": 17, "percent_of_heat": 2.5}, {"branch": 3, "at": "q = (0, 1/11, 1/3)", "equivalent_wavevectors": 6, "frequency_cm-1": 64, "speed_km_per_s": 5.9, "lifetime_ps": 16, "percent_of_heat": 2.3}], "heat_capacity_weighted_anharmonic_linewidth_percent_of_frequency": 1.7, "cubic_forces_at_classical_thermal_displacements_percent_of_harmonic": 15, "four_phonon_percent_of_heat_carrying_phonons_scattering": 4, "tunnelling_percent_of_conductivity": 4}, "structure": {"cell": {"a": 5.241, "c": 14.131}, "sites": [["Mg", "3a", 0, 0, 0], ["Mg", "3a", 0, 0, 0.5003], ["In", "3a", 0, 0, 0.2135], ["Ta", "3a", 0, 0, 0.7071], ["O", "9b", 0.009, 0.7143, 0.6087], ["O", "9b", 0.0275, 0.3421, 0.7699]], "relaxed_in": "r²SCAN", "starting_structure": "a calculated one, made by putting other elements into a structure from the Materials Project or the Crystallography Open Database and relaxing it with the learned potential PET-OMat"}, "ground_state": {"method": "r²SCAN", "program": "dft", "energy_above_hull_meV_per_atom": 21, "magnetic_order": "none"}, "notes_on_the_results": {"notes": ["The conductivity would be 4% higher without four-phonon scattering, and unchanged in the relaxation-time approximation.", "Our own correction for the longest sound waves, which phono3py's mesh samples poorly, gives 15% of the conductivity.", "The grains' walls are taken to scatter every phonon. The conductivity in grains includes 0.31 W/(m K) of tunnelling, which was calculated again with the walls' scattering added to the modes' widths.", "Tunnelling isn't calculated again for the mean values without four-phonon scattering and with one isotope of each element, but is held at 0.31 W/(m K).", "By the fitted force constants, the lowest optical mode at Γ is 161 cm⁻¹, moving the atoms mostly along c, with 57% of its kinetic energy on In, 23% on Ta and 14% on Mg; and the lowest mode of the waves that double the cell, at q = (0, 1/2, 1), is 99 cm⁻¹, with 48% of its kinetic energy on Ta and 37% on In. A mode can be low because its atoms are heavy, so these shares needn't show which atom is held most loosely.", "A separate calculation of its harmonic spectrum, by frozen waves, found no imaginary mode at its own wavevectors."]}, "run_times": {"this_property": ["Drawing of randomly displaced supercells: 2 s on 4 vCPUs (AMD EPYC).", "r²SCAN single point, 144 runs: from 14 s (30 atoms, 9 k-points) to 53 s (50 atoms, 9 k-points) on 4 vCPUs (Intel Xeon), summing to 61 min.", "r²SCAN single point, 2 runs (50 atoms, 12 k-points): 6 to 10 s each on 16 vCPUs.", "r²SCAN DFPT permittivity and Born charges with their ground state (10 atoms, 98 k-points, further k-points of its own for the field's response): 12 s on 4 vCPUs (Intel Xeon 6975P-C).", "phono3py and FourPhonon, phonon Boltzmann transport with three-phonon scattering and randomly sampled four-phonon processes, after a fit of force constants to given forces (10 atoms, 1,089 three-phonon q-points): 3.5 min on 16 vCPUs (Intel Xeon).", "Together these used 5.1 vCPU-hours."]}}